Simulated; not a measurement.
{"series": "A metal's adatom takes a ligand from the terrace and desorbs (the metal and its face: Ru on Ru(0001); the element that it takes: Cl; its other ligands, which are O atoms: 1; the atoms of that element on the cell's terrace: 4)", "what_changes": "the atoms of that element that it already has", "about": "These values are gathered from the members' own records, and the series may have further members that aren't given here. A pair of members is compared in the methods that have both. The methods disagree on it if two put it in opposite orders, each by more than any stated margin, and it's otherwise too close to tell if one is within that margin. Signs are counted likewise. A percentage is null where the mean size is within the margin. Agreement between methods doesn't show that they're right.", "quantities": [{"quantity": "the barrier to the ligand's uptake, from the lowest earlier minimum, in eV"}, {"quantity": "the reaction energy of the ligand's uptake, to the lowest adsorbed product found, in eV", "methods_and_checks": ["Plane-wave PAW DFT on slabs in the DFT code, with no zero-point terms. A learned potential proposed the structures, r²SCAN+rVV10 converged them, and any other method is a single point on those. This sort of step hasn't been checked against measurements. In a related check of 14 measured bonds of H, O, Cl and I atoms to metals, r²SCAN+rVV10 overbound by a mean 12% (28% in the four with a halogen), where RPBE erred by 5%. RPBE has no dispersion term, so can put a state that dispersion binds, as it does a large adsorbed molecule, far too high. The methods' agreement is therefore also counted without it."], "agreement": {"margin": 0.03, "all methods but RPBE": {"on_each_pair's_order": {"agree": 3, "disagree": 0}}, "all methods": {"on_each_pair's_order": {"agree": 3, "disagree": 0}}, "rev-vdW-DF2 against r²SCAN+rVV10": {"on_each_pair's_order": {"agree": 3, "disagree": 0}, "mean_difference": 0.03, "mean_absolute_difference_as_percent_of_the_mean_size": 14.8}, "RPBE against r²SCAN+rVV10": {"on_each_pair's_order": {"agree": 3, "disagree": 0}, "mean_difference": 0.08, "mean_absolute_difference_as_percent_of_the_mean_size": 51.6}}}, {"quantity": "the desorption energy of the lowest adsorbed product found, in eV", "methods_and_checks": ["Plane-wave PAW DFT on slabs in the DFT code, with no zero-point terms. A learned potential proposed the structures, r²SCAN+rVV10 converged them, and any other method is a single point on those. This sort of step hasn't been checked against measurements. In a related check of 14 measured bonds of H, O, Cl and I atoms to metals, r²SCAN+rVV10 overbound by a mean 12% (28% in the four with a halogen), where RPBE erred by 5%. RPBE has no dispersion term, so can put a state that dispersion binds, as it does a large adsorbed molecule, far too high. The methods' agreement is therefore also counted without it."], "agreement": {"margin": 0.03, "all methods but RPBE": {"on_each_pair's_order": {"agree": 2, "disagree": 1}}, "all methods": {"on_each_pair's_order": {"agree": 2, "disagree": 1}}, "rev-vdW-DF2 against r²SCAN+rVV10": {"on_each_pair's_order": {"agree": 2, "disagree": 1}, "mean_difference": -0.32, "mean_absolute_difference_as_percent_of_the_mean_size": 5.7}, "RPBE against r²SCAN+rVV10": {"on_each_pair's_order": {"agree": 2, "disagree": 1}, "mean_difference": -2.2, "mean_absolute_difference_as_percent_of_the_mean_size": 39.1}}}, {"quantity": "the reaction energy, to the product in the gas, in eV", "methods_and_checks": ["Plane-wave PAW DFT on slabs in the DFT code, with no zero-point terms. A learned potential proposed the structures, r²SCAN+rVV10 converged them, and any other method is a single point on those. This sort of step hasn't been checked against measurements. In a related check of 14 measured bonds of H, O, Cl and I atoms to metals, r²SCAN+rVV10 overbound by a mean 12% (28% in the four with a halogen), where RPBE erred by 5%. RPBE has no dispersion term, so can put a state that dispersion binds, as it does a large adsorbed molecule, far too high. The methods' agreement is therefore also counted without it."], "agreement": {"margin": 0.03, "all methods but RPBE": {"on_each_pair's_order": {"agree": 3, "disagree": 0}}, "all methods": {"on_each_pair's_order": {"agree": 0, "disagree": 3}}, "rev-vdW-DF2 against r²SCAN+rVV10": {"on_each_pair's_order": {"agree": 3, "disagree": 0}, "mean_difference": -0.287, "mean_absolute_difference_as_percent_of_the_mean_size": 5.9}, "RPBE against r²SCAN+rVV10": {"on_each_pair's_order": {"agree": 0, "disagree": 3}, "mean_difference": -2.12, "mean_absolute_difference_as_percent_of_the_mean_size": 37.7}}}]}